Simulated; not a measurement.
{"formula": "NaLiHSiB3O8", "space_group": "P2_1/c", "property": "the elastic constants, and the bulk, shear and Young's moduli", "method": {"name": "small strains, starting from the crystal as relaxed in BLYP", "program": "our DFT code", "run_in": "BLYP", "as_run": ["Our DFT code strained the relaxed crystal, in BLYP."], "in_general": "The cell is strained slightly along each independent direction, its atoms are relaxed, and the elastic constants are read from the stresses, in the ground state's own method and magnetic order. The moduli are Hill's means for a dense polycrystal at 0 K. They say how a perfect crystal gives at first, and nothing of when it yields or breaks. Our DFT code, VASP or ABINIT gives the forces and stresses, and our own scripts fit the constants to them. Outside our DFT code they also relax the atoms, and they correct VASP's stress for its cutoff."}, "notes": ["Our DFT code strained the relaxed crystal, in BLYP."], "structure": {"cell": {"a": 6.902, "b": 14.054, "c": 7.877, "beta": 124.53}, "sites": [["Na", "4e", 0.021, 0.0076, 0.2447], ["Li", "4e", 0.464, 0.2037, 0.1173], ["H", "4e", 0.3143, 0.614, 0.072], ["Si", "4e", 0.0374, 0.7473, 0.7095], ["B", "4e", 0.2392, 0.1532, 0.6834], ["B", "4e", 0.313, 0.6518, 0.5849], ["B", "4e", 0.4676, 0.0063, 0.7231], ["O", "4e", 0.0404, 0.1553, 0.7103], ["O", "4e", 0.1231, 0.6599, 0.3632], ["O", "4e", 0.1892, 0.2208, 0.5173], ["O", "4e", 0.2546, 0.0525, 0.6234], ["O", "4e", 0.2649, 0.7142, 0.7098], ["O", "4e", 0.3168, 0.5478, 0.6429], ["O", "4e", 0.4601, 0.1773, 0.876], ["O", "4e", 0.4689, 0.5914, 0.185]], "relaxed_in": "BLYP", "starting_structure": "a measured one from the Crystallography Open Database"}, "values": {"bulk_modulus_in_GPa": 51, "shear_modulus_in_GPa": 35, "Young's_modulus_in_GPa": 85}, "notes_on_the_results": {"notes": ["Elastic constants in GPa (atoms relaxed under strains of about 1%, x along a and y in the plane of a and b): C₁₁ = 118, C₁₂ = 21.9, C₁₃ = 10.5, C₂₂ = 96.4, C₂₃ = 33.5, C₃₃ = 119, C₄₄ = 28.9, C₅₅ = 42.6, C₆₆ = 26.0, C₁₅ = 4.1, C₂₅ = 2.9, C₃₅ = 12.4, C₄₆ = 9.6.", "A polycrystal, by Hill's mean: bulk modulus 51.2 GPa, shear modulus 34.8 GPa, Young's modulus 85.1 GPa, Poisson's ratio 0.22."]}, "run_times": {"this_calculation": ["Our DFT code, BLYP relaxation in a fixed cell for the elastic constants, 9 runs (60 atoms, 30 k-points): from 33 s to 87 s (both of those: 7 steps) on 16 vCPUs, summing to 8.3 min."]}}